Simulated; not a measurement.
{"formula": "TlZnBr3", "space_group": "P1", "property": "refractive index and optical absorption", "method": {"name": "r²SCAN with spin–orbit coupling, by independent particles, with the shift that would give HSE06's gap without the coupling, and without excitons, local fields or phonons", "program": "dft", "known_error": "In our tests it missed 15 measured gaps of compounds of Tl, Pb or Bi by 0.4 eV on average, mostly too low, and eight refractive indices were 4% too high."}, "notes": ["Each transition is smeared by 0.1 eV, which limits how well an onset is placed.", "In our tests on five halides of Tl or Pb, HSE06's gap with the coupling was 0.4 to 1.0 eV narrower than the measured one.", "The remaining notes are on the crystal's structure and ground state.", "Without spin–orbit coupling, the gap in r²SCAN+rVV10 of a halide of Tl or Pb is typically about 10% too narrow.", "With spin–orbit coupling a gap in r²SCAN+rVV10 is usually too narrow, so it needn't be nearer the real one than the gap without."], "caution": "The crystal's structure or ground state is in some doubt; see the notes after the results.", "structure": {"cell": {"a": 6.642, "b": 6.291, "c": 8.813, "alpha": 57.31, "beta": 87.46, "gamma": 86.52}, "sites": [["Tl", "1a", 0, 0, 0], ["Tl", "1a", 0.5133, 0.4342, 0.432], ["Zn", "1a", 0.4499, 0.5025, 0.8715], ["Zn", "1a", 0.955, 0.7361, 0.5703], ["Br", "1a", 0.3008, 0.8392, 0.5853], ["Br", "1a", 0.2565, 0.4487, 0.1191], ["Br", "1a", 0.4865, 0.1151, 0.8822], ["Br", "1a", 0.7674, 1.053, 0.3228], ["Br", "1a", 0.7956, 0.632, 0.8569], ["Br", "1a", 0.9965, 0.3688, 0.5544]], "relaxed_in": "r²SCAN+rVV10", "starting_structure": "a calculated one from the Open Quantum Materials Database"}, "values": {"refractive_index_at_long_wavelengths": 2.03, "electronic_permittivity": 4.11, "refractive_index_at_589_nm": 2.1, "refractive_index_at_589_nm_by_polarisation": {"at 40° from b": 2.05, "at 30° from c": 2.11, "at 38° from a": 2.14}, "birefringence_at_long_wavelengths": 0.069, "birefringence_at_589_nm": 0.083, "abbe_number": 19, "onset_of_direct_absorption_at_1_per_μm_eV": 4.1, "onset_above_band_gap_eV": 0.13, "onset_of_direct_absorption_at_10_per_μm_eV": 4.42, "direct_absorption_at_589_nm_per_μm": 0, "efficiency_of_an_ideal_solar_cell_0.5_μm_thick_by_direct_absorption_percent": 0.0}, "ground_state": {"method": "r²SCAN+rVV10", "program": "dft", "energy_above_hull_meV_per_atom": 15, "magnetic_order": "none"}, "notes_on_the_results": {"notes": ["Every transition is moved up by 0.49 eV, which without the coupling would make the least direct gap 4.51 eV, as in HSE06. The coupling narrows r²SCAN's least direct gap by 0.48 eV, to 3.55 eV, which the shift makes 4.03 eV. It narrows r²SCAN's band gap by 0.49 eV, and the same change turns the 4.47 eV in HSE06 into 3.98 eV.", "Some polarisation reaches 1 per μm at 4.04 eV, and at 4.22 eV all of them do, a spread of 0.18 eV. The first polarisation lies at 31° from a and the last at 19° from b, 87° apart.", "Up to 11 eV, the mean ε₂, smoothed by 0.1 eV, has peaks of 4.3 at 5.0 eV and 5.2 at 6.5 eV.", "Without the coupling, by the same functional and shift, absorption would reach 1 per μm at 4.55 eV, which is 0.08 eV above its band gap of 4.47 eV; the spread between polarisations would be 0.23 eV; the index at 589 nm would be 2.07; the Abbe number would be 21.6; a film's efficiency would be 0.0%.", "The remaining notes are on the crystal's structure and ground state.", "The crystal's relaxation moved far from the starting structure."]}, "run_times": {"this_property": ["r²SCAN single point (10 atoms, 36 k-points): 9 s on 4 vCPUs (Intel Xeon).", "r²SCAN single point (10 atoms, 120 k-points): 9 s on 16 vCPUs (AMD EPYC).", "r²SCAN single point with band energies (10 atoms, 36 k-points, bands at 126 k-points): 10 s on 16 vCPUs (AMD EPYC).", "r²SCAN single point with band energies, 2 runs (10 atoms, 36 k-points): 19 s (bands at 36 k-points) and 19 s (bands at 30 k-points) on 4 vCPUs.", "HSE06 single point with band energies (10 atoms, 3×3×3 k-mesh, bands at 13 k-points): 30 s on 16 vCPUs (Intel Xeon).", "r²SCAN+SOC single point with band energies (10 atoms, 36 k-points, with a search for the band edges over many further k-points): 11 s on 16 vCPUs (AMD EPYC).", "r²SCAN+SOC single point with independent-particle optics (10 atoms, 72 k-points, 576-point k-mesh for the optics, 202 bands): 5.0 min on 16 vCPUs (AMD EPYC).", "r²SCAN single point with independent-particle optics (10 atoms, 72 k-points, 576-point k-mesh for the optics, 101 bands): 61 s on 16 vCPUs (AMD EPYC).", "r²SCAN single point with independent-particle optics (10 atoms, 60 k-points, 101 bands, k·p interpolation between the k-points): 72 s on 4 vCPUs (AMD EPYC).", "Together these used 2.0 vCPU-hours."]}}